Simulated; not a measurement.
{"formula": "NpBr2Cl2", "space_group": "Cmmm", "property": "magnetic ground state among collinear orders", "method": {"name": "r²SCAN+rVV10", "program": "dft", "known_error": "On compounds of Ce, Yb and the actinides in our tests, it told rightly whether a magnet has a net moment or is an antiferromagnet in 29 of 41, and gave moments to 30 of 43 that have no magnetic order."}, "notes": ["The moments are spins alone, and a site's is that within a sphere whose radius is about 0.4 of its atom's shortest bond.", "The values with spin–orbit coupling rest on a further run, with no atom moved and the spins started along c. All the others leave it out. A small change in an actinide's spin doesn't show that the coupling matters little.", "A partly filled 5f shell has several states in r²SCAN, and a calculation can end in one that is up to 0.1 eV per atom above the lowest, with another gap and another ranking of the magnetic orders.", "The moments on neptunium are the spins alone, without the orbital moment, which opposes the spin and is usually as large or larger. The real moments on neptunium, and their order, may be quite different, or they may vanish.", "r²SCAN puts the filled 5f levels of neptunium too high and the empty ones too low, so the real gap may be much wider than r²SCAN's, as it was by 1.5 to 2 eV in our tests of three dioxides."], "caution": "Some of these results are doubtful; see the notes after them.", "structure": {"cell": {"a": 8.383, "b": 9.1, "c": 4.146}, "sites": [["Np", "2a", 0, 0, 0], ["Br", "4i", 0, 0.292, 0], ["Cl", "4h", 0.2057, 0, 0.5]], "relaxed_in": "r²SCAN+rVV10", "starting_structure": "a calculated one from the Alexandria database"}, "values": {"magnetic_order": "antiferromagnetic", "kind_of_order_is_decided_in_this_method": false, "net_moment_μB_per_formula_unit": 0.0, "site_moments_μB": {"Np": [2.94, -2.94], "Br": [0.06, -0.06]}, "with_spin_orbit": {"sizes_of_spin_moments_μB": {"Np": 2.79}}, "without_it_on_the_same_k_points": {"sizes_of_spin_moments_μB": {"Np": 2.94}}, "list_of_orders_from_another_structure_or_filling": [{"order": "the ground state's order (spins opposed in none of the Np–Np pairs at 4.16 Å and half at 6.18 Å)", "energy_meV_per_magnetic_atom": -317}, {"order": "spins opposed in all of the Np–Np pairs at 4.16 Å and half at 6.18 Å", "energy_meV_per_magnetic_atom": -315}, {"order": "parallel spins", "energy_meV_per_magnetic_atom": 0}, {"order": "spins opposed in none of the Np–Np pairs at 4.16 Å and all at 6.18 Å", "energy_meV_per_magnetic_atom": 0.8}]}, "ground_state": {"method": "r²SCAN+rVV10", "program": "dft", "energy_above_hull_meV_per_atom": 23}, "notes_on_the_results": {"notes": ["By their coarse meshes of k-points, the list's energies can be several meV off.", "The runs in the list of orders had another structure, spin state or filling of the orbitals than the ground state, so their energies don't measure the coupling of its spins.", "Spins are parallel out to 4.15 Å, and opposed in half of the Np–Np pairs at 6.19 Å and in half at 7.45 Å. The spins form alternating (110) layers, 6.2 Å apart.", "This is the lowest state found from 11 collinear starts. The list's distances and energies, per Np, are from rougher runs with fewer k-points, on the structure relaxed from parallel spins. With the two compared states relaxed and with the full k-points, this state lies 320 meV per Np below parallel spins. The list leaves out further states, from +1.9 up.", "Its orders lie further apart than couplings of spins could put them, mostly by their fillings of the 5f orbitals, so the order is in doubt."]}}